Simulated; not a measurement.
{"formula": "Li3MnV(P2O7)2", "space_group": "P1", "property": "electric field gradients and quadrupole couplings", "method": {"name": "r²SCAN+U (U = 1.7 eV on Mn and 1 eV on V)", "program": "dft", "known_error": "In our tests on 74 crystals, none a known magnet or with a U, 83 quadrupole couplings lay typically 10% from the measured ones, but small ones can be far off, and in four salts with nearly degenerate d orbitals Fe's Mössbauer splittings were mostly 1.6 to 3 times too large."}, "notes": ["The gradients are for atoms at rest. Vzz is the tensor's principal value of largest size. A coupling is the size of eQVzz/h, for the isotope's tabulated quadrupole moment Q (Stone, IAEA, INDC(NDS)-0833, 2021). A site's number counts its element's sites in the structure's order.", "The gradients are those of the magnetic state, whose order, uneven filling of the orbitals or slight distortion can give a site a gradient or an asymmetry that the structure's symmetry forbids. Where it makes a site's atoms differ, the largest is given. An NQR line leaves out the hyperfine field of that order, which would split it.", "The remaining notes are on the crystal's structure and ground state.", "In our tests on oxides, the gap in r²SCAN with a U missed measured ones by 0.5 eV on average, and was about as often too wide as too narrow.", "r²SCAN+U can choose the wrong magnetic order, or give one to a crystal that really has none."], "caution": "The crystal's structure or ground state is in some doubt; see the notes after the results.", "structure": {"cell": {"a": 4.972, "b": 7.026, "c": 8.226, "alpha": 89.25, "beta": 89.84, "gamma": 70.79}, "sites": [["Li", "1a", 0, 0, 0], ["Li", "1a", 0.1054, 0.5652, 0.6891], ["Li", "1a", 0.4577, 0.2455, 0.1962], ["Mn", "1a", 0.477, 0.1735, 0.8209], ["V", "1a", 0.0635, 0.6277, 0.3412], ["P", "1a", 0.0607, 0.9834, 0.6166], ["P", "1a", 0.4815, 0.816, 0.1348], ["P", "1a", 0.6777, 0.3819, 0.5149], ["P", "1a", 0.8825, 0.4285, 0.022], ["O", "1a", 0.0512, 0.4247, 0.1786], ["O", "1a", 0.0708, 0.4074, 0.875], ["O", "1a", 0.1163, 0.7842, 0.5286], ["O", "1a", 0.1967, 0.7836, 0.1702], ["O", "1a", 0.3224, 0.0411, 0.6373], ["O", "1a", 0.4061, 0.0159, 0.0412], ["O", "1a", 0.4784, 0.4312, 0.3682], ["O", "1a", 0.5203, 0.4137, 0.6749], ["O", "1a", 0.6468, 0.648, 0.0061], ["O", "1a", 0.6671, 0.8078, 0.2798], ["O", "1a", 0.7303, 0.2727, 0.0321], ["O", "1a", 0.8435, 0.1449, 0.4957], ["O", "1a", 0.9044, 0.4852, 0.5095], ["O", "1a", 0.9076, 0.9767, 0.7773]], "relaxed_in": "r²SCAN+U (U = 1.7 eV on Mn and 1 eV on V)", "starting_structure": "a calculated one from the Materials Project"}, "values": {"sites": {"Li1": {"Vzz_1e21_V_per_m2": 0.174, "asymmetry": 0.53, "isotope": "7Li", "quadrupole_coupling_size_MHz": 0.168, "highest_NQR_line_MHz": 0.088}, "Li2": {"Vzz_1e21_V_per_m2": 0.162, "asymmetry": 0.59, "isotope": "7Li", "quadrupole_coupling_size_MHz": 0.157, "highest_NQR_line_MHz": 0.083}, "Li3": {"Vzz_1e21_V_per_m2": 0.18, "asymmetry": 0.24, "isotope": "7Li", "quadrupole_coupling_size_MHz": 0.174, "highest_NQR_line_MHz": 0.088}, "Mn": {"Vzz_1e21_V_per_m2": 0.46, "asymmetry": 0.18, "isotope": "55Mn", "quadrupole_coupling_size_MHz": 3.68, "highest_NQR_line_MHz": 1.1}, "V": {"Vzz_1e21_V_per_m2": -8.02, "asymmetry": 0.45, "Vzz_axis": "at 62° to its shortest bond (to O)", "isotope": "51V", "quadrupole_coupling_size_MHz": 10.1, "highest_NQR_line_MHz": 2.12}, "P1": {"Vzz_1e21_V_per_m2": 5.56, "asymmetry": 0.52}, "P2": {"Vzz_1e21_V_per_m2": 5.47, "asymmetry": 0.43}, "P3": {"Vzz_1e21_V_per_m2": 5.09, "asymmetry": 0.29}, "P4": {"Vzz_1e21_V_per_m2": 5.78, "asymmetry": 0.32}, "O1": {"Vzz_1e21_V_per_m2": 8.97, "asymmetry": 0.34, "isotope": "17O", "quadrupole_coupling_size_MHz": 5.56, "highest_NQR_line_MHz": 1.63}, "O2": {"Vzz_1e21_V_per_m2": 8.72, "asymmetry": 0.39, "isotope": "17O", "quadrupole_coupling_size_MHz": 5.4, "highest_NQR_line_MHz": 1.57}, "O3": {"Vzz_1e21_V_per_m2": 9.85, "asymmetry": 0.23, "isotope": "17O", "quadrupole_coupling_size_MHz": 6.1, "highest_NQR_line_MHz": 1.81}, "O4": {"Vzz_1e21_V_per_m2": 8.65, "asymmetry": 0.25, "isotope": "17O", "quadrupole_coupling_size_MHz": 5.36, "highest_NQR_line_MHz": 1.59}, "O5": {"Vzz_1e21_V_per_m2": 8.6, "asymmetry": 0.07, "isotope": "17O", "quadrupole_coupling_size_MHz": 5.33, "highest_NQR_line_MHz": 1.6}, "O6": {"Vzz_1e21_V_per_m2": 8.66, "asymmetry": 0.09, "isotope": "17O", "quadrupole_coupling_size_MHz": 5.36, "highest_NQR_line_MHz": 1.61}, "O7": {"Vzz_1e21_V_per_m2": 9.3, "asymmetry": 0.36, "isotope": "17O", "quadrupole_coupling_size_MHz": 5.76, "highest_NQR_line_MHz": 1.69}, "O8": {"Vzz_1e21_V_per_m2": 8.66, "asymmetry": 0.29, "isotope": "17O", "quadrupole_coupling_size_MHz": 5.36, "highest_NQR_line_MHz": 1.58}, "O9": {"Vzz_1e21_V_per_m2": 13.4, "asymmetry": 0.39, "isotope": "17O", "quadrupole_coupling_size_MHz": 8.29, "highest_NQR_line_MHz": 2.42}, "O10": {"Vzz_1e21_V_per_m2": 8.88, "asymmetry": 0.34, "isotope": "17O", "quadrupole_coupling_size_MHz": 5.5, "highest_NQR_line_MHz": 1.61}, "O11": {"Vzz_1e21_V_per_m2": 8.78, "asymmetry": 0.16, "isotope": "17O", "quadrupole_coupling_size_MHz": 5.43, "highest_NQR_line_MHz": 1.62}, "O12": {"Vzz_1e21_V_per_m2": 13.1, "asymmetry": 0.52, "isotope": "17O", "quadrupole_coupling_size_MHz": 8.12, "highest_NQR_line_MHz": 2.32}, "O13": {"Vzz_1e21_V_per_m2": 9.68, "asymmetry": 0.21, "isotope": "17O", "quadrupole_coupling_size_MHz": 5.99, "highest_NQR_line_MHz": 1.78}, "O14": {"Vzz_1e21_V_per_m2": 8.84, "asymmetry": 0.46, "isotope": "17O", "quadrupole_coupling_size_MHz": 5.47, "highest_NQR_line_MHz": 1.58}}}, "ground_state": {"method": "r²SCAN+U", "program": "dft", "energy_above_hull_meV_per_atom": 13, "magnetic_order": "ferromagnetic", "kind_of_order_is_decided_in_this_method": false}, "notes_on_the_results": {"notes": ["By Löwdin's projections, V's d orbitals hold 3.15 electrons, and dxy + dx²−y² − (dxz + dyz)/2 − dz² is −0.60, with z along the axis of Vzz. These counts move charge from anions to cations, so they compare only between sites with like neighbours, and to about 0.03 electron. A positive imbalance makes Vzz more positive, but uneven p orbitals, which aren't counted, often outweigh it.", "The remaining notes are on the crystal's structure and ground state.", "The magnetic order is undecided, since the lowest states are too close to rank with confidence.", "The gap depends on the order: in r²SCAN+U and on the same k-points, another state, with opposed spins and no net moment, has a gap that is 0.11 eV wider.", "The electrons with a U may settle in several states, and this is the lowest that a search found in this cell."]}, "run_times": {"this_property": ["r²SCAN+U single point with electric field gradients (23 atoms, 192 k-points, spin-polarised): 87 s on 16 vCPUs (AMD EPYC).", "r²SCAN+U single point (23 atoms, 192 k-points, spin-polarised): 80 s on 16 vCPUs (AMD EPYC).", "Together these used 45 vCPU-minutes."]}}